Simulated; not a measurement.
{"formula": "Bi2Sn2O7", "space_group": "Fd-3m", "property": "surface energy and band edges", "of": {"face": "(1 0 0)", "termination": "half a plane of Bi2Sn2, with O at 0.86 Å beneath it as cut"}, "method": {"name": "r²SCAN on a slab, with HSE06 for the band edges that are marked so", "program": "dft", "known_error": "In our tests on ten faces, ionisation energies were on average 0.4 eV off in HSE06 and 0.8 in r²SCAN, and up to 1.1 and 1.7 too low (MgO), and seven faces' affinities 0.3 and 0.4 eV off on average, and up to 0.9 and 1.2; the surface energy is untested."}, "notes": ["The band edges are the crystal's own, and leave out the face's states in the gap.", "The cut leaves half of one plane on each side, and a face that ends in a whole plane can have very different values.", "The cut breaks 14.2 Bi–O (2.30 to 2.60 Å) and 10.6 Sn–O (2.07 Å) bonds per nm², for the two new faces together.", "The slab is bare and stoichiometric. A learned potential (PET-OMat) chose its cut and starting positions, from which r²SCAN relaxed it, with its middle held. A reconstruction may have been missed.", "The remaining notes are on the crystal's structure and ground state.", "A real form can lie above another if it is made at high pressure or temperature. DFT can also misrank two forms, as r²SCAN puts rutile above anatase, and hcp Co above bcc.", "With spin–orbit coupling a gap in r²SCAN is usually too narrow, so it needn't be nearer the real one than the gap without."], "caution": "Some of these results are doubtful; see the notes after them.", "values": {"surface_energy_J_per_m2": 1.49, "ionisation_energy_eV": 5.55, "electron_affinity_eV": 2.41, "ionisation_energy_hse06_eV": 5.96, "electron_affinity_hse06_eV": 2.14, "gap_at_face_eV": 2.61, "filled_surface_states_above_valence_top_eV": 0.21, "empty_surface_states_below_conduction_bottom_eV": 0.33, "tensile_surface_stress_averaged_over_directions_N_per_m": -2.7, "outer_atoms_move_out_from_slab_middle_A": {"Bi": -0.31, "Sn": -0.88}}, "structure": {"origin_choice": 2, "cell": {"a": 10.625}, "sites": [["Bi", "16c", 0, 0, 0], ["Sn", "16d", 0.5, 0.5, 0.5], ["O", "8a", 0.125, 0.125, 0.125], ["O", "48f", 0.4191, 0.125, 0.125]], "relaxed_in": "r²SCAN", "starting_structure": "a calculated one from the Materials Project", "slab": {"atoms": 66, "thickness_A": 15.9, "surface_cell": {"a": 7.51, "b": 7.51, "gamma": 90.0}}}, "ground_state": {"method": "r²SCAN", "program": "dft", "energy_above_hull_meV_per_atom": 22, "magnetic_order": "none"}, "notes_on_the_results": {"notes": ["Relaxing forms new Sn–O bonds of 2.20 Å in place of severed ones.", "The gap at the face isn't converged with thickness: a thinner slab's is at most 1.27 eV.", "The values leave out spin–orbit coupling, which takes the crystal's gap from 3.14 to 2.69 eV, and can move both band edges.", "Another cut of this face, which the learned potential puts about as low or lower, wasn't calculated to the end or failed a check.", "The remaining notes are on the crystal's structure and ground state.", "The crystal lies 22 meV per atom above another structure of this formula, one from OQMD in space group Cc.", "Without spin–orbit coupling, a wide gap in r²SCAN of an oxide of Bi is typically within about 10% of the measured edge of absorption."]}, "run_times": {"this_property": ["The learned potential PET-OMat, first guess at the structure, which DFT may not use (22 atoms): 9 s on 4 vCPUs (Intel Xeon).", "The learned potential PET-OMat, screening and relaxations of candidate slabs, 5 runs: from 79 s to 5.2 min (both of those: at most 128 atoms, 1 face) on 16 vCPUs, summing to 18 min.", "r²SCAN relaxation in a fixed cell, 4 runs (cell with vacuum): from 2.7 min (44 atoms, 9 k-points, 7 steps) to 35 min (110 atoms, 6 k-points, 12 steps) on 16 vCPUs (AMD EPYC), summing to 57 min.", "r²SCAN single point, 12 runs: from 31 s (66 atoms, 9 k-points, cell with vacuum) to 42 min (176 atoms, 9 k-points, cell with vacuum) on 16 vCPUs, summing to 88 min.", "r²SCAN single point, 6 runs: from 7 s (22 atoms, 36 k-points) to 82 s (44 atoms, 9 k-points, cell with vacuum) on 4 vCPUs (AMD EPYC), summing to 3.4 min.", "r²SCAN single point, 2 runs (176 atoms, 32 k-points, cell with vacuum): 77 min to 1.8 h each on 32 vCPUs (AMD EPYC).", "r²SCAN single point with band energies, 2 runs (cell with vacuum): 3.2 min (66 atoms, 9 k-points, bands at 16 k-points) and 12 min (110 atoms, 6 k-points, bands at 14 k-points) on 16 vCPUs (AMD EPYC).", "r²SCAN single point with band energies, 2 runs (22 atoms, bands at 1 k-point): 4 s (16 k-points) and 5 s (3×3×3 k-mesh) on 4 vCPUs (AMD EPYC).", "HSE06 single point with band energies (22 atoms, 16 k-points, bands at 2 k-points): 18 s on 16 vCPUs (AMD EPYC).", "HSE06 single point (44 atoms, 4 k-points, cell with vacuum): 5.8 min on 16 vCPUs (AMD EPYC).", "Together these used 147 vCPU-hours.", "These runs were for 6 cuts of its faces together."]}}